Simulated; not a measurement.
{"formula": "Sr2AgSb2", "space_group": "C2/m", "property": "relaxed structure and formation energy", "method": {"name": "r²SCAN+rVV10", "program": "dft"}, "notes": ["A learned potential took the relaxation's first steps, and DFT finished it. No distortion of lower symmetry was looked for, except any that an order of spins or orbitals brings, so the crystal may be unstable against one.", "The values with spin–orbit coupling rest on a further run, with no atom moved. All the others leave it out.", "The hull is built from a list of measured and predicted phases of these elements, in the same method. Most of those were relaxed by a learned potential and then loosely by DFT, which in a few left the potential's cell as it was.", "In our tests the cohesive energies of 22 transition metals missed by 0.4 eV per atom on average, and a compound carries its elements' errors in proportion.", "A label such as Sr1 counts that element's sites, in the structure's order.", "The formation energy is relative to fcc Sr (ferromagnetic in r²SCAN+rVV10, unlike the real metal; the moments lower that metal by about 8 meV per Sr atom), fcc Ag and rhombohedral Sb.", "Our list of phases has no other structure of this formula, so none was compared."], "caution": "Some of these results are doubtful; see the notes after them.", "values": {"formation_energy_eV_per_atom": -0.9, "energy_above_hull_meV_per_atom": 87, "cohesive_energy_eV_per_atom": 3.43, "band_gap_eV": 0.0, "states_at_fermi_level_per_eV_per_atom": 0.04, "unenhanced_sommerfeld_coefficient_mJ_per_K2_per_mol_of_atoms": 0.1, "density_g_per_cm3": 5.63, "volume_Å3_per_atom": 31.07, "magnetic_order": "none", "formation_energy_with_spin_orbit_eV_per_atom": -0.9, "band_gap_with_spin_orbit_eV": 0.0, "states_at_fermi_level_with_spin_orbit_per_eV_per_atom": 0.04, "dimensions_of_bonding": 3, "is_polar": false, "nearest_neighbours_Å": {"Ag–Sb": 2.7, "Sr–Sb": 3.31}, "neighbours": {"Sr1": "6 Sb at 3.31 to 3.68 Å, 2 Ag at 3.49 Å and 1 Sr at 3.54 Å", "Sr2": "7 Sb (2 at 3.39, 3 at 3.48 and 2 at 3.66 Å) and 4 Ag (3 at 3.51 and 1 at 3.65 Å)", "Ag": "3 Sb (2 at 2.70 and 1 at 2.72 Å) and 6 Sr (2 at 3.49, 3 at 3.51 and 1 at 3.65 Å)", "Sb1": "2 Ag at 2.70 Å, 1 Sb at 2.84 Å and 6 Sr (3 at 3.48, 1 at 3.51 and 2 at 3.66 Å)", "Sb2": "1 Ag at 2.72 Å and 7 Sr at 3.31 to 3.68 Å"}, "lowest_mixture_of_other_formulas": [{"formula": "SrAgSb", "space_group": "P6_3/mmc", "share_of_atoms": 0.6, "formation_energy_eV_per_atom": -0.87, "structure_is_by_analogy": true}, {"formula": "SrSb", "space_group": "P-62m", "share_of_atoms": 0.4, "formation_energy_eV_per_atom": -1.161, "structure_is_by_analogy": true}], "energy_above_that_mixture_meV_per_atom": 87}, "structure": {"cell": {"a": 12.184, "b": 4.68, "c": 11.872, "beta": 113.36}, "sites": [["Sr", "4i", 0.0787, 0, 0.4024], ["Sr", "4i", 0.3112, 0, 0.8486], ["Ag", "4i", 0.414, 0, 0.182], ["Sb", "4i", 0.0604, 0, 0.9193], ["Sb", "4i", 0.3339, 0, 0.3655]], "relaxed_in": "r²SCAN+rVV10", "before_relaxation": {"source": "a calculated one from the Alexandria database", "space_group": "C2/m", "cell": {"a": 12.348, "b": 4.724, "c": 12.015, "beta": 113.61}, "sites": [["Sr", "4i", 0.0789, 0, 0.4016], ["Sr", "4i", 0.3116, 0, 0.848], ["Ag", "4i", 0.412, 0, 0.1822], ["Sb", "4i", 0.0606, 0, 0.9193], ["Sb", "4i", 0.3346, 0, 0.3671]]}}, "notes_on_the_results": {"notes": ["The states at the Fermi level are averaged over about 0.1 eV. Its bands overlap so little that this average may be what gives it most of them, so they and the Sommerfeld coefficient are only rough.", "No moments survive from a start with parallel spins.", "It has no gap, as the valence and conduction bands overlap, by at least 0.20 eV.", "With spin–orbit coupling it has no gap, as the valence and conduction bands overlap by at least 0.20 eV. Without it there is none, as they overlap by at least 0.20 eV. The two overlaps come from different k-points, so a change in them needn't all be the coupling's.", "Its bands, in r²SCAN+rVV10, touch or overlap only slightly, and that functional can close a real gap."], "on_the_method": {"known_error": "On compounds with a large volume per atom in our tests, it missed measured formation enthalpies by 0.06 eV per atom and volumes by 1.7% on average. Its competing phases and elements may have used any of our builds. Put on one zero, their energies agreed within 0.13 meV per atom in nine of ten, but about one magnetic run in fifty ended in another state."}}, "run_times": {"relaxation_and_ground_state": ["The learned potential PET-MAD, first guess at the structure, which DFT may not use (10 atoms): 14 s on 4 vCPUs (AMD EPYC).", "r²SCAN+rVV10 single point, 2 runs (10 atoms): 25 s (120 k-points, light settings) and 26 s (36 k-points, spin-polarised) on 4 vCPUs (Intel Xeon).", "r²SCAN+rVV10 single point, 2 runs (10 atoms): 7 s (288 k-points) and 8 s (120 k-points, spin-polarised, light settings) on 16 vCPUs (AMD EPYC).", "r²SCAN+rVV10 relaxation (10 atoms, 128 k-points, 6 steps): 9 s on 16 vCPUs (AMD EPYC).", "r²SCAN+rVV10 single point with band energies, 3 runs (10 atoms, 180 k-points): from 6 s (bands at 11 k-points) to 9 s (bands at 218 k-points) on 16 vCPUs (AMD EPYC), summing to 23 s.", "r²SCAN+rVV10 single point with density of states (10 atoms, 100 k-points, 800-point k-mesh for the density of states): 12 s on 16 vCPUs (AMD EPYC).", "r²SCAN+rVV10+SOC single point with density of states (10 atoms, 100 k-points, 800-point k-mesh for the density of states): 47 s on 16 vCPUs (AMD EPYC).", "r²SCAN+rVV10+SOC single point with band energies (10 atoms, 100 k-points, bands at 9 k-points): 13 s on 16 vCPUs (AMD EPYC).", "Together these used 36 vCPU-minutes."]}}